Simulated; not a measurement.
{"formula": "TlPbCeBr6", "space_group": "P-31c", "property": "effective masses", "method": {"name": "r²SCAN+U without spin–orbit coupling or phonons, as the bare bands' conductivity masses, averaged over each edge's carriers at 300 K", "program": "The DFT code and BoltzTraP2 26.3.1", "known_error": "Our tests don't cover masses that fail their checks, or that are from a gap under 0.1 eV."}, "notes": ["Values are capped at 50 mₑ. A heavier mass is only rough, and the interpolation's noise can make it far too light.", "These masses can depend strongly on the U, and with the same U two codes differed by a quarter in one of our tests. Real carriers in such a crystal may hop as small polarons, which are left out.", "The remaining notes are on the crystal's structure and ground state.", "In our tests on UO₂, CeO₂ and CeF₃, the gap in r²SCAN+U was about 1 to 3 eV too narrow (against the measured gaps in Chen and Kaltsoyannis, J. Phys. Chem. C 126, 11426, 2022; Lukens et al., Chemical Science, 2023; and Itoh et al., Journal of Luminescence, 2009).", "r²SCAN+U can choose the wrong magnetic order, or give one to a crystal that really has none."], "caution": "Some of these results are doubtful; see the notes after them.", "values": {"electron_mass_mₑ": null, "hole_mass_mₑ": null}, "structure": {"cell": {"a": 7.73, "c": 13.923}, "sites": [["Tl", "2b", 0, 0, 0], ["Pb", "2c", "1/3", "2/3", 0.25], ["Ce", "2d", "2/3", "1/3", 0.25], ["Br", "12i", 0.0105, 0.3682, 0.63]], "relaxed_in": "r²SCAN+U (U = 1 eV on Ce)", "starting_structure": "a calculated one from the Alexandria database"}, "ground_state": {"method": "r²SCAN+U", "program": "dft", "energy_above_hull_meV_per_atom": 28, "magnetic_order": "ferromagnetic", "kind_of_order_is_decided_in_this_method": false}, "notes_on_the_results": {"notes": ["Carrier masses, by BoltzTraP2 on the DFT code's bands in r²SCAN+U without spin–orbit coupling, whose gap is 2.14 eV. They are averaged over the carriers in all of a band edge's valleys at 300 K, with one relaxation time. The figures in these notes are only a guide, and aren't given as values.", "Electrons, whose edge lies at M: 500 mₑ in the ab plane and 540 along c, with a harmonic mean of 510. Their density-of-states mass, that of one band with both spins which would hold as many carriers as all their valleys do, is 31.7 mₑ. At the edge's own wavevector, the next band of its spin lies 0.01 eV higher. Among the states within 0.1 eV of the edge, that vertical distance falls to zero. The other spin's edge lies about 0.84 eV higher.", "Holes, whose edge lies at Γ: over 100000 mₑ in the ab plane and 69000 along c, with a harmonic mean of 88000. Their band comes within 0.02 eV of that edge at M, where the gap counts as direct. Their density-of-states mass, that of one band with both spins which would hold as many carriers as all their valleys do, is 22.3 mₑ. Two bands of one spin meet at the edge, to within 5 meV. The other spin's edge lies about 0.68 eV lower.", "The interpolation failed our checks on a uniform k-mesh of 75 points, so these masses are from one of 320, with any finer points near the band edges.", "These masses aren't settled, since they fail our usual checks: the electrons' and holes' interpolated slopes are too far from the calculated ones.", "The remaining notes are on the crystal's structure and ground state.", "The magnetic order is undecided, since the lowest states are too close to rank with confidence. The spins lie 7.7 Å or more apart and hardly couple, so they would be paramagnetic at all but the lowest temperatures."]}, "run_times": {"this_property": ["r²SCAN+U single point with band energies, 10 runs (18 atoms, 75 k-points, spin-polarised): from 41 s (bands at 12 k-points) to 4.2 min (bands at 320 k-points) on 16 vCPUs (Intel Xeon), summing to 23 min.", "BoltzTraP2, band interpolation and Boltzmann transport, 2 runs (18 atoms, 8 bands): 3 s (12 irreducible k-points) and 3 s (40 irreducible k-points) on 4 vCPUs (Intel Xeon).", "Together these used 6.2 vCPU-hours."]}}